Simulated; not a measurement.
{"formula": "Ta2Ni3S8", "space_group": "Pbam", "property": "surface energy and band edges", "of": {"face": "(1 1 0)", "termination": "Ni, with S at 0.19 Å, S at 0.50 Å and Ta at 2.25 Å beneath it as cut"}, "method": {"name": "r²SCAN on a slab, with HSE06 for the band edges that are marked so", "program": "dft", "known_error": "In our tests on ten faces, ionisation energies were on average 0.4 eV off in HSE06 and 0.8 in r²SCAN, and up to 1.1 and 1.7 too low (MgO), and seven faces' affinities 0.3 and 0.4 eV off on average, and up to 0.9 and 1.2; the surface energy is untested."}, "notes": ["The slab has no spin, so any moment that Ni would take up at the face is left out.", "The band edges are the crystal's own, and leave out the face's states in the gap.", "The cut isn't flat, but goes round some atoms.", "The cut breaks 3.4 Ni–S (2.34 Å) bonds per nm², for the two new faces together.", "The slab is bare and stoichiometric. A learned potential (PET-OMat) chose its cut and starting positions, from which r²SCAN relaxed it, with its middle held. A reconstruction may have been missed.", "The values leave out spin–orbit coupling."], "caution": "Some of these results are doubtful; see the notes after them.", "values": {"surface_energy_J_per_m2": 0.2, "ionisation_energy_eV": 5.72, "electron_affinity_eV": 5.02, "ionisation_energy_hse06_eV": 6.07, "electron_affinity_hse06_eV": 4.98, "gap_at_face_eV": 0.57, "empty_surface_states_below_conduction_bottom_eV": 0.13, "tensile_surface_stress_averaged_over_directions_N_per_m": 0.1, "outer_atoms_move_out_from_slab_middle_A": {"Ni": -0.13}}, "structure": {"cell": {"a": 10.36, "b": 14.264, "c": 3.327}, "sites": [["Ni", "2a", 0, 0, 0], ["Ni", "4g", 0.1484, 0.2681, 0], ["Ta", "4h", 0.1888, 0.8742, 0.5], ["S", "4g", 0.015, 0.8455, 0], ["S", "4g", 0.2122, -0.0002, 0], ["S", "4h", 0.0788, 0.3604, 0.5], ["S", "4h", 0.2321, 0.7086, 0.5]], "relaxed_in": "r²SCAN", "starting_structure": "a measured one from the Crystallography Open Database", "slab": {"atoms": 78, "thickness_A": 25.1, "surface_cell": {"a": 3.33, "b": 17.63, "gamma": 90.0}}}, "ground_state": {"method": "r²SCAN", "program": "dft", "energy_above_hull_meV_per_atom": 0, "magnetic_order": "none"}, "notes_on_the_results": {"notes": ["Those differ slightly, which adds to the error of any difference between the runs, and can by itself fail a check.", "The remaining notes are on the crystal's structure and ground state.", "At its size, the gap in r²SCAN is typically 20 to 40% too narrow, by our tests, and can be under half the real one."]}, "run_times": {"this_property": ["The learned potential PET-OMat, first guess at the structure, which DFT may not use (26 atoms): 10 s on 4 vCPUs (AMD EPYC).", "The learned potential PET-OMat, screening and relaxations of candidate slabs, 4 runs: from 50 s (at most 128 atoms, 1 face) to 6.2 min (at most 128 atoms, 12 faces) on 16 vCPUs, summing to 12 min.", "r²SCAN relaxation in a fixed cell, 6 runs (cell with vacuum): from 23 s (26 atoms, 21 k-points, 6 steps) to 66 s (78 atoms, 14 k-points, 5 steps) on 16 vCPUs (AMD EPYC), summing to 4.5 min.", "r²SCAN single point, 5 runs (cell with vacuum): from 13 s (52 atoms, 5 k-points) to 58 s (78 atoms, 18 k-points) on 16 vCPUs (AMD EPYC), summing to 3.0 min.", "r²SCAN single point, 7 runs (26 atoms): from 27 s (90 k-points) to 62 s (18 k-points, cell with vacuum) on 4 vCPUs, summing to 4.7 min.", "r²SCAN single point with band energies, 3 runs (bands at 23 k-points, cell with vacuum): from 70 s (52 atoms, 27 k-points) to 1.9 min (78 atoms, 18 k-points) on 16 vCPUs (AMD EPYC), summing to 4.5 min.", "r²SCAN single point with band energies, 2 runs (26 atoms, bands at 1 k-point): 26 s (32 k-points) and 28 s (40 k-points) on 4 vCPUs (AMD EPYC).", "HSE06 single point with band energies (26 atoms, 32 k-points, bands at 6 k-points): 50 s on 32 vCPUs (AMD EPYC).", "HSE06 single point (26 atoms, 32 k-points): 2.7 min on 32 vCPUs (AMD EPYC).", "HSE06 single point, 3 runs (cell with vacuum): from 66 s to 1.7 min (both of those: 26 atoms, 10 k-points) on 16 vCPUs (AMD EPYC), summing to 4.5 min.", "Together these used 9.9 vCPU-hours.", "These runs were for 3 cuts of its faces together."]}}